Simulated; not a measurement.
{"formula": "Mg2FeSbO6", "space_group": "P2_1/m", "property": "orbital make-up of the electronic states", "method": {"name": "r²SCAN+U (U = 2.5 eV on Fe), with Löwdin's projections of the states", "program": "our DFT code", "known_error": "In our tests on eleven compounds of Cr to Ni, VASP's U, which acts on other orbitals than our DFT code's, gave the d states 1 to 9 points more of the valence edge, in one made the lowest empty state another band's, and moved the d states' centre up by up to 0.4 eV and the anion's p down by up to 0.6 in the five where those were compared, while another choice of orbitals often changes a share by 10 to 60% of itself."}, "notes": ["Our DFT code projects the states on free atoms' orbitals, made orthogonal by Löwdin's method, and our own script averages over energy, so counts and shares are approximate.", "A shell's centre is the mean energy of the middle 80% of its filled states, over all its element's atoms, and its marks are the means around their 10% and 90% points. Its count includes its share of the bonds, so a formally empty shell has one too.", "What a shell has below the lowest energy that is counted, as in the 2s bands of N, O and F, is left out, so its count can be short.", "Energies are from the valence-band top, and states are counted down to −12 eV, or −17 for Sb 5s. A shell may have gaps between its marks, so its centre is a mean and needn't be a level. Weight in a distant band can pull a mark far out, and the centre too.", "The U lowers the filled states of the shell that it acts on and raises the empty ones, so these figures depend on its size.", "The shares of the highest filled and the lowest empty state are means over any states that are degenerate with them. Those within 0.3 eV can differ, since a flatter band nearby can outweigh that state.", "The rest of the states lies in shells that aren't named, such as most elements' outer s, or in no orbital, as between the atoms. Most metals' empty p shells aren't projected on, so their neighbours' counts and shares take in part of that weight.", "These states are calculated without spin–orbit coupling, which would split Sb 5p.", "The remaining notes are on the crystal's structure and ground state.", "In our tests on oxides, the gap in r²SCAN with a U missed measured ones by 0.5 eV on average, and was about as often too wide as too narrow.", "r²SCAN+U can choose the wrong magnetic order, or give one to a crystal that really has none."], "caution": "The crystal's structure or ground state is in some doubt; see the notes after the results.", "values": {"filled_shells": {"Fe 3d": {"electrons_per_atom": 5.6, "centre_eV": -5.58, "lower_mark_eV": -6.7, "upper_mark_eV": -1.7}, "Sb 5s": {"electrons_per_atom": 0.7, "centre_eV": -8.56, "lower_mark_eV": -9.2, "upper_mark_eV": -5.9}, "Sb 5p": {"electrons_per_atom": 1.1, "centre_eV": -5.26, "lower_mark_eV": -6.8, "upper_mark_eV": -3.1}, "O 2p": {"electrons_per_atom": 5.2, "centre_eV": -2.73, "lower_mark_eV": -5.8, "upper_mark_eV": -0.9}}, "shares_within_0.3_eV_of_the_valence_band_top_percent": {"O 2p": 79, "Fe 3d": 17, "the rest": 4}, "shares_within_0.3_eV_of_the_conduction_band_bottom_percent": {"Fe 3d": 89, "O 2p": 8, "Sb 5s": 1, "the rest": 2}, "shares_of_the_highest_filled_state_percent": {"O 2p": 80, "Fe 3d": 15, "the rest": 4}, "shares_of_the_lowest_empty_state_percent": {"Fe 3d": 88, "O 2p": 7, "Sb 5s": 2, "Sb 5p": 1, "the rest": 2}}, "structure": {"cell": {"a": 5.143, "b": 7.54, "c": 5.339, "beta": 90.61}, "sites": [["Mg", "2e", 0.0184, 0.25, 0.5701], ["Mg", "2e", 0.5068, 0.25, 0.0376], ["Fe", "2a", 0, 0, 0], ["Sb", "2d", 0.5, 0, 0.5], ["O", "2e", 0.6384, 0.25, 0.429], ["O", "2e", 0.8787, 0.25, 0.9313], ["O", "4f", 0.1829, 0.0691, 0.3226], ["O", "4f", 0.3283, 0.069, 0.8105]], "relaxed_in": "r²SCAN+U (U = 2.5 eV on Fe)", "starting_structure": "a calculated one from the Alexandria database"}, "ground_state": {"method": "r²SCAN+U", "program": "our DFT code", "energy_above_hull_meV_per_atom": 87, "magnetic_order": "antiferromagnetic"}, "notes_on_the_results": {"notes": ["The remaining notes are on the crystal's structure and ground state.", "Another structure of this formula, one from Alexandria in space group R3, lies 71 meV per atom below the crystal."]}, "run_times": {"this_property": ["Our DFT code, r²SCAN+U single point with density of states (40 atoms, 4×4×4 k-mesh, 8×8×8 k-mesh for the density of states, spin-polarised): 2.5 min on 16 vCPUs (AMD EPYC)."]}}